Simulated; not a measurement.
{"step": "N–H + H′₂ → N–H′ + HH′", "site": "a dangling bond on N, backed by three Ga", "place": "0.9 Å into the GaN from interface 2, the N face, (000-1), of GaN under SiO₂", "stack": "SiO₂ on the polar faces of GaN", "series": ["the step X–H + H′₂ → X–H′ + HH′ (X is the site's own atom), at the dangling bonds in a stack of SiO₂ on the polar faces of GaN"], "model": "The clean cell has 266 atoms and is 11.5 × 11.5 Å in the plane. It repeats 12 Å of GaN and 13 Å of amorphous SiO₂, with no vacuum. In the plane the GaN has r²SCAN's lattice constant (a = 3.184 Å). The film is one small, fully bonded network of about 2.3 g/cm³, which stands in for the glass. Interface 1 has 12 Ga–O bonds to the film. Interface 2 has seven N–Si and four N–Ga bonds to the film, with four Ga atoms in the film beside it. Both faces' bonding was chosen by counting electrons, to fill every bond and to offset the crystal's polarisation. The cell has one threefold Ga atom and three threefold O atoms. The cell is one of 48 networks that were annealed by switching bonds under a model of springs, with six H atoms on chosen sorts of site. The learned potential PET-MAD relaxed the lowest, and r²SCAN chose among eight for a low energy, a clean gap, a small field in the channel and a usual density. The cell was aged until 47 anneals and pushes with PET-MAD proposed nothing that r²SCAN put 0.01 eV lower. r²SCAN then relaxed its atoms and its period. A real interface has many local structures, and this is only one.", "method": "Plane-wave PAW DFT in our DFT code, with waves that fade out about a cutoff of 510 eV and end at 561, the one k-point (¼, ¼, ¼) and 0.01 eV of Gaussian smearing. A model of springs sketched routes for this step, with its possible partners and the sides from which they meet. PET-MAD and another learned potential followed those, and proposed 4 routes. The meta-GGA r²SCAN took a single point at each one's top, and relaxed the ends of each, with all atoms free in a fixed lattice. It ran a climbing-image nudged elastic band of five inner images on 2 of them, and the one with about the lowest top is given, with a preference for the named bonds and for low ends. The screened hybrid HSE06 then relaxed that route's ends and band again. The values in the double range-separated hybrid HISS are single points on HSE06's structures. The values in r²SCAN+rVV10 and the GGA RPBE are single points on r²SCAN's structures. The periodic images of each stage's fitted dipole are removed by this study's own model of layered dielectrics. Every functional's start, top and end were solved with a search for lower electronic states. This is one step at one site of one model, and another mechanism can be lower. The energies have no vibrations, tunnelling or temperature.", "known_errors": "Against 10 measured activation energies of H₂'s reaction with dangling bonds and of the H's loss, with zero-point terms, HSE06 was 0.35 eV off on average (16% of their size). That missed our marks, but beat predicting no change between like cases. The others' mean misses were: HISS 0.36 eV (17%), r²SCAN 0.39 eV (18%). At the Si and Ge of a channel, its barriers counted from H₂ in the gas were on average 0.33 eV too low (21%), and its energies to free an H atom 0.48 eV too high (18%). Some of the measured barriers count from H₂ dissolved in the oxide, which could move that first error by 0.1 eV (6%) either way. Those are all in Si, SiGe, SiC or SiO₂, and no other material's, passivant's or step's energy was checked. In 162 cases drawn at random, a wider search from another seed found a top over 0.1 eV lower in r²SCAN for 11, by up to 1.05 eV (65% of its barrier). In 124 cases, VASP's r²SCAN barrier on the same structures differed by 0.01 eV on average (0.9%).", "notes": ["In HSE06 the program warned that an end may lie above its minimum, which would make the barrier from it too low."], "conventions": "The reaction energy is the end's less the start's. Each is this route's own local minimum, with the reactants or the products side by side, and their lowest form can lie well under it. Atoms keep their numbers in the clean stack, but for added ones and the site's own H, which follow those, and z runs across the layers. Each near atom is given in one periodic image, so a bond may cross the cell's edge. An IAO charge is an atom's charge in our DFT code's intrinsic atomic orbitals.", "bonds_in_HSE06": {"broken": ["N7–H267", "H268–H269"], "formed": ["N7–H268", "H267–H269"]}, "barrier_eV": {"HSE06": 2.47, "HISS": 2.59, "r²SCAN": 2.44, "r²SCAN+rVV10": 2.43, "RPBE": 2.64}, "reverse_barrier_eV": {"HSE06": 2.47, "HISS": 2.59, "r²SCAN": 2.44, "r²SCAN+rVV10": 2.43, "RPBE": 2.64}, "reaction_energy_eV": {"HSE06": 0.0, "HISS": 0.0, "r²SCAN": 0.0, "r²SCAN+rVV10": 0.0, "RPBE": 0.0}, "eV over the neutral passivated site alone and H₂ in the gas": {"start": {"HSE06": 0.04, "HISS": 0.01, "r²SCAN": -0.01, "r²SCAN+rVV10": -0.1, "RPBE": 0.2}, "top": {"HSE06": 2.52, "HISS": 2.6, "r²SCAN": 2.43, "r²SCAN+rVV10": 2.33, "RPBE": 2.84}, "end": {"HSE06": 0.04, "HISS": 0.01, "r²SCAN": -0.01, "r²SCAN+rVV10": -0.1, "RPBE": 0.2}}, "agreement_of_the_functionals": {"spread_of_the_barrier": "0.21 eV, or 9% of HSE06's barrier", "all_give_the_reaction_energy_one_sign": true}, "paths": {"HSE06": {"distance_along_it_angstrom": [0.0, 2.92, 4.44, 6.02, 8.77, 12.87, 16.84], "uncorrected_energy_eV": [0.0, -0.04, 1.05, 0.99, 1.04, 2.47, 0.0], "lengths_angstrom": {"N7–H267": [1.02, 1.03, 1.72, 2.79, 2.8, 2.5, 4.54], "N7–H268": [4.55, 5.76, 5.68, 5.51, 4.79, 1.44, 1.02], "H267–H269": [4.2, 4.87, 5.13, 4.11, 2.57, 0.98, 0.74], "H268–H269": [0.74, 0.74, 0.75, 0.74, 0.74, 0.9, 4.19]}}, "r²SCAN": {"distance_along_it_angstrom": [0.0, 1.42, 3.44, 4.85, 7.68, 9.61, 11.8], "uncorrected_energy_eV": [0.0, 1.08, 1.05, 1.27, 2.44, 0.49, 0.0], "lengths_angstrom": {"N7–H267": [1.03, 1.43, 3.19, 3.14, 2.52, 3.48, 4.54], "N7–H268": [4.55, 5.11, 4.68, 3.78, 1.46, 1.03, 1.03], "H267–H269": [4.2, 3.48, 2.44, 1.61, 0.98, 0.74, 0.74], "H268–H269": [0.74, 0.74, 0.74, 0.75, 0.89, 2.67, 4.18]}}}, "hydrogen's_vibrations_in_r²SCAN": {"moving_atoms_with_all_others_held": ["H267", "H268", "H269"], "harmonic_modes_per_cm": {"start": [84, 163, 259, 346, 384, 979, 1051, 3231, 4398], "top": ["1066i", 772, 1092, 1133, 1237, 1320, 1333, 1766, 2599], "end": [90, 164, 277, 358, 383, 979, 1051, 3231, 4394]}, "zero_point_energy_to_add_eV": {"barrier": {"H": 0.022, "D": 0.016}, "reverse_barrier": {"H": 0.02, "D": 0.014}, "reaction_energy": {"H": 0.002, "D": 0.001}}}, "rates": {"about": "Estimates as (kT/h) exp(−barrier/kT), with any zero-point term above, and with no entropy or tunnelling. They are for atoms that already lie as at that end, so the supply of a reactant isn't in them. A barrier under 0.15 eV has none, nor has a path with no top between its ends, or an end that is held or that lies over a dip. The isotope ratio is from the harmonic partition functions of the modes above. An error of 0.1 eV is a factor of 18 at 125 °C, and of 6 at 400 °C.", "forward at 125 °C": {"log10_per_second": {"HSE06": -18.6, "HISS": -20.1, "r²SCAN": -18.2, "r²SCAN+rVV10": -18.1, "RPBE": -20.8}, "spread_in_decades": 2.7, "rate_over_that_with_D_for_every_moving_H": 2.3}, "forward at 400 °C": {"log10_per_second": {"HSE06": -5.5, "HISS": -6.4, "r²SCAN": -5.3, "r²SCAN+rVV10": -5.2, "RPBE": -6.8}, "spread_in_decades": 1.6, "rate_over_that_with_D_for_every_moving_H": 2.3}, "reverse at 125 °C": {"log10_per_second": {"HSE06": -18.6, "HISS": -20.1, "r²SCAN": -18.2, "r²SCAN+rVV10": -18.1, "RPBE": -20.8}, "spread_in_decades": 2.7, "rate_over_that_with_D_for_every_moving_H": 2.3}, "reverse at 400 °C": {"log10_per_second": {"HSE06": -5.5, "HISS": -6.4, "r²SCAN": -5.3, "r²SCAN+rVV10": -5.2, "RPBE": -6.8}, "spread_in_decades": 1.6, "rate_over_that_with_D_for_every_moving_H": 2.3}}, "electrons_in_HSE06": {"gap of GaN, eV": 3.21, "start": {"iao_charges": {"H267": 0.33, "H268": 0.01, "H269": 0.0, "N7": -0.83}}, "top": {"iao_charges": {"H267": 0.3, "H268": 0.18, "H269": -0.06, "N7": -0.89}, "localised orbitals over the valence edge of GaN": [{"eV": 0.62, "spin": "both", "filling": 1.0, "largest_shares": {"N7": 0.29, "H269": 0.16, "O168": 0.07, "O159": 0.07}}]}, "end": {"iao_charges": {"H267": 0.01, "H268": 0.33, "H269": 0.0, "N7": -0.83}}}, "ends_in_HSE06": {"start": [{"atom": "H267", "bonds_angstrom": {"N7": 1.025}}, {"atom": "H268", "bonds_angstrom": {"H269": 0.744}}, {"atom": "H269", "bonds_angstrom": {"H268": 0.744}}, {"atom": "N7", "bonds_angstrom": {"H267": 1.025, "Ga25": 1.926, "Ga19": 1.927, "Ga20": 1.927}, "bond_angles_degrees": [102.3, 108.3, 108.9, 111.8, 112.2, 112.9]}], "end": [{"atom": "H267", "bonds_angstrom": {"H269": 0.744}}, {"atom": "H268", "bonds_angstrom": {"N7": 1.025}}, {"atom": "H269", "bonds_angstrom": {"H267": 0.744}}, {"atom": "N7", "bonds_angstrom": {"H268": 1.025, "Ga25": 1.926, "Ga19": 1.927, "Ga20": 1.927}, "bond_angles_degrees": [102.3, 108.2, 108.9, 111.8, 112.2, 112.9]}]}, "near_atoms_in_HSE06_angstrom": {"start": {"H269": [-0.39, 1.06, -2.7], "H268": [-0.35, 0.54, -2.16], "H267": [-0.36, -0.24, 1.3], "O168": [1.78, 0.45, -0.13], "O159": [-0.22, -2.04, 0.07], "O171": [-2.0, 0.46, -0.14], "N7": [-0.33, -0.21, 2.32], "O172": [0.36, 2.63, -0.1], "Ga169": [-1.4, 2.22, 0.22], "Ga25": [1.45, 0.3, 2.86], "Ga157": [-1.96, -2.56, 0.04], "N10": [1.86, 2.05, 2.12], "Ga20": [-1.65, 1.05, 2.94], "Ga19": [-0.77, -2.02, 2.81], "H176": [-3.32, 0.6, 1.37], "N8": [-1.28, 2.75, 2.17], "O217": [0.61, -2.18, -3.43], "O230": [0.58, 0.01, -4.98], "N40": [1.43, 0.3, 4.81], "N34": [-0.77, -2.02, 4.76], "N35": [-1.66, 1.05, 4.86], "O256": [0.36, 2.55, -4.68], "Ga52": [-0.33, -0.24, 5.42]}, "top, those over 0.1 Å from the start": {"H269": [0.0, 0.0, 0.0], "H268": [-0.17, -0.12, 0.87], "H267": [-0.11, -0.97, -0.06], "O168": [2.03, 0.54, -0.29], "O159": [-0.26, -2.14, -0.09], "O171": [-2.13, 0.54, -0.21], "Ga157": [-2.09, -2.6, 0.03]}, "end, those over 0.1 Å from the start": {"H268": [-0.36, -0.24, 1.3], "H267": [-0.31, 0.53, -2.15]}}, "other_routes_in_r²SCAN": ["Its top lies 0.45 eV under the given one's, and in it O168–H268 also forms and N7–H268 doesn't change as named."], "run_times": ["r²SCAN relaxation in our DFT code (266 atoms): 59 s on 16 vCPUs (AMD EPYC).", "r²SCAN single point with a search for lower states in our DFT code, 4 runs (266 to 268 atoms): 188 to 467 s each on 16 vCPUs (AMD EPYC, Intel Xeon).", "sketches of the reaction's routes from a model of springs: 5 s on 2 vCPUs (AMD EPYC).", "searches for saddles and their ends with a learned potential, and not DFT (268 atoms): 67 s on one shared H100.", "r²SCAN single point in our DFT code, 4 runs (268 atoms): 58 to 87 s each on 16 vCPUs (AMD EPYC, Intel Xeon 6975P-C).", "r²SCAN relaxation of a reaction's end in our DFT code, 8 runs (268 atoms): 144 to 410 s each on 16 vCPUs (AMD EPYC, AMD EPYC 9755, Intel Xeon, Intel Xeon 6975P-C).", "search of the reaction's routes with the learned potential PET-MAD (268 atoms): 1,071 s on 16 vCPUs (AMD EPYC).", "r²SCAN elastic band in our DFT code, 2 runs (268 atoms): 2,396 to 2,554 s each on 16 vCPUs (Intel Xeon).", "HSE06 relaxation in our DFT code (266 atoms): 371 s on 16 vCPUs (AMD EPYC).", "HSE06 single point with a search for lower states in our DFT code (266 atoms): 41 s on one H200.", "HSE06 relaxation of a reaction's end in our DFT code (268 atoms): 426 s on 16 vCPUs (Intel Xeon 6975P-C).", "HSE06 relaxation of a reaction's end in our DFT code (268 atoms): 18 s on one H100.", "HSE06 elastic band in our DFT code (268 atoms): 270 s on one H100.", "HSE06 single point with a search for lower states in our DFT code, 3 runs (268 atoms): 39 to 40 s each on one H100.", "HISS single point with a search for lower states in our DFT code, 3 runs (268 atoms): 54 to 55 s each on one H100.", "HISS single point with a search for lower states in our DFT code (266 atoms): 93 s on one H200.", "RPBE single point with a search for lower states in our DFT code, 4 runs (266 to 268 atoms): 125 to 339 s each on 16 vCPUs (AMD EPYC, Intel Xeon).", "r²SCAN+rVV10 single point with a search for lower states in our DFT code, 4 runs (266 to 268 atoms): 201 to 434 s each on 16 vCPUs (AMD EPYC, Intel Xeon).", "r²SCAN displacements of hydrogen in our DFT code, 3 runs (268 atoms): 574 to 1,487 s each on 16 vCPUs (AMD EPYC, Intel Xeon, Intel Xeon 6975P-C)."]}